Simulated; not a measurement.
{"property": "formation energy and charge levels of a defect in a 2D semiconductor or insulator", "host": "monolayer PtS₂ (1T)", "formula": "PtS2", "defect": "W on a site of Pt", "symbol": "W_Pt", "series": ["Atoms on a site of Pt, in monolayer PtS₂, with what is put in changing", "Monolayers with W on the site of a cation, with the host changing"], "method": "Plane-wave PAW DFT in our DFT code, on a free-standing monolayer that repeats only in its plane, with no symmetry and no vibrations. r²SCAN+rVV10 made 91 rough relaxations in a cell of 36 sites at one k-point, from different sites, remade bonds, random moves and net spins, and from the lowest neutral shapes among 120 relaxations in a learned potential. The search had no starts from the learned potential PET-MAD. In 3,051 other cases its starts gave a neutral form over 0.1 eV (4% of a typical gap) below the other first starts' in 1.0%, and such a form of another defect in 2.4%. That test covered only neutral states. r²SCAN+rVV10 relaxed the lowest few at each charge in the main cell of 75 sites at Γ, and HSE06, which has no dispersion here, relaxed the lowest few of those, and each charge's shape at the next. r²SCAN+rVV10 also tried HSE06's lowest. rev-vdW-DF2 relaxed only r²SCAN+rVV10's lowest, or failing that HSE06's. Each of these three functionals has its own lattice, which is held. Forces were brought under 0.025 eV/Å. The charges from −2 to +2 were tried. The screened hybrid is a single point on HSE06's structure. It is r²SCAN with a share of exact exchange that follows the sheet's calculated screening, from 7% at short range to 100% at long range. Spin–orbit coupling is only in the values that name it, which are single points with any moment along the normal. Each listed charge's lowest state in the main cell was tested by our DFT code's search for lower electronic states. A charged cell is corrected to a lone defect by our own form of the dielectric-slab correction (after Komsa and others, Phys. Rev. X 4, 031044), with r²SCAN+rVV10's static polarisabilities and the far atoms' potentials.", "lab_check_and_known_error": "This kind missed its lab check for levels, sites and ionisation energies, and passed it for the type of doping. The levels were measured by tunnelling in Mo and W dichalcogenides on substrates, while these sheets are free, and are themselves uncertain by 0.1 to 0.35 eV. With spin–orbit shifts added, HSE06's one-electron levels missed 21 measured depths by 0.30 eV on average (14% of the gap, against a mark of 10%), mostly by being shallower, and ordered 87% of clearly different pairs rightly. Its charge transition levels missed 12 by 0.29 eV (15%), the screened hybrid's by 0.27 (14%), and both ordered only 55% rightly. HSE06 had the measured type of doping in 24 of 26 cases, and the site, shape or spin in 10 of 14, some of them measured on thicker crystals, and two hosts' ionisation energies missed by 3% on average. Before doubtful measurements were set aside those were 25 of 29, 10 of 15 and, for three hosts, 6%. No formation energy was checked against a measurement. In r²SCAN+rVV10, and mostly in Mo and W dichalcogenides, a cell about twice as large moved formation energies and levels by 0.02 eV on average (under 1% of the mean energy or gap), though a shallow carrier's can move by 0.2. In that functional VASP repeated 49 formation energies to 0.02 eV on average (0.7% of their mean size), and 99 levels to under 0.01 eV (0.3% of the gap). In 59 cases from across this kind, a search with three times the starts found an HSE06 state that was over 0.1 eV lower (4% of a typical gap) at 10 of 195 charges, by up to 0.85 eV, though at none in a Mo or W dichalcogenide.", "definitions": "A defect counts as named while its guests stay near their sites and no other atom leaves its own by most of a bond. Other defects of the same atoms, such as swaps, weren't searched in full. Charge transition levels are thermodynamic, between the lowest shapes and spins found at each charge, and include the weakly screened energy of charging a sheet in vacuum. Of the band gaps, only the screened hybrid's and G₀W₀'s have that energy too, so a level just beyond another method's edge (a negative depth) can be inside a free sheet's gap. The screened hybrid's depths can be a few tenths of an eV too large, as its gap is mostly wider than G₀W₀'s and lacks spin–orbit coupling. A substrate or a dielectric would narrow the gap, and make donors and acceptors shallower. A carrier spreads over the cell if its mean weight on the outer half of the atoms is over 60% of that on all. A charge that is only such a carrier isn't counted, and a method that doesn't hold a charge has no value for its levels. A defect that is positive at mid-gap acts as a donor, and one that is negative as an acceptor, while a neutral one may still be a deep trap. There two charges are given where a level lies within 0.1 eV, and a neutral defect's spread carrier counts as given up. The screening length is 2π times the in-plane polarisability. One-electron levels are Kohn–Sham eigenvalues above that method's valence band, aligned by the far atoms with no charge correction. They're among the ten bands on either side of the last filled one, less those that spread over the cell. Without spin or spin–orbit coupling each holds two electrons. HSE06's solid reservoirs have r²SCAN+rVV10's cells, which are scaled to its own minimum unless they hold layers, chains or molecules. In a limit that is rich in one of the host's elements, the monolayer sets the other's, and no further compound is considered. A method in which the monolayer is unstable against its elements has no such limits. Heights count from the bent sheet, and nearest atoms are in Å from the defect's middle, with z along the normal. Moments are Hirshfeld's. A small v is a vacancy.", "notes": ["HSE06 suits metals poorly, so its formation energies that rest on metallic Pt are less sure, though the levels don't rest on that. In HSE06, r²SCAN+rVV10 and rev-vdW-DF2 that metal has a cohesion of about 4.9, 6.1 and 5.9 eV an atom.", "At the charge -2, HSE06 didn't hold a further electron at the defect."], "host_values": {"lattice_constants_Å": {"HSE06": [3.525], "r²SCAN+rVV10": [3.524], "rev-vdW-DF2": [3.551]}, "bonds_in_HSE06_Å": {"Pt–S": [2.38]}, "band_gap_eV": {"HSE06": 2.69, "screened hybrid": 3.16, "r²SCAN+rVV10": 2.06, "rev-vdW-DF2": 1.76, "r²SCAN+rVV10 with spin–orbit coupling": 2.02, "G₀W₀ from r²SCAN, on HSE06's structure": 3.03}, "valence_band_from_the_vacuum_eV": {"HSE06": -7.02, "screened hybrid": -7.26, "r²SCAN+rVV10": -6.68, "rev-vdW-DF2": -6.56, "r²SCAN+rVV10 with spin–orbit coupling": -6.6}, "static_screening_length_in_r²SCAN+rVV10_Å": 37.1, "carriers_trapped_by_the_perfect_sheet": {"about": "In the same cells and methods, the sheet with no defect was searched for a pair of holes or of electrons that traps itself, from joined atoms and broken bonds, and in HSE06 for a single carrier, from a few distortions. A positive depth means that they are lower trapped than in the band, and a negative one that the state is metastable. No barrier to trapping was calculated, and none of this was checked against a measurement.", "states": [{"carriers": "an electron", "structure_in_HSE06": "No bond is made or broken. The largest moment is 0.37 μB, on Pt.", "transition": "(0/-1)", "below_the_conduction_band_eV": {"HSE06": -0.29, "screened hybrid": 0.0}}, {"carriers": "a hole", "structure_in_HSE06": "No bond is made or broken. The largest moment is 0.27 μB, on S.", "transition": "(+1/0)", "above_the_valence_band_eV": {"HSE06": -0.38}}]}, "formation_energy_eV_per_formula_unit": {"HSE06": -1.43, "r²SCAN+rVV10": -1.1, "rev-vdW-DF2": -0.99}}, "formation_energy_when_neutral_eV": {"from bcc W and fcc Pt": {"HSE06": 0.88, "r²SCAN+rVV10": 0.72, "rev-vdW-DF2": 0.84}, "on the two limits": "They are lower bounds, since a guest's own compounds with the host's elements may form first, which can raise them by several eV.", "Pt-rich, with W from bcc W": {"HSE06": 0.88, "r²SCAN+rVV10": 0.72, "rev-vdW-DF2": 0.84}, "S-rich, with W from bcc W": {"HSE06": -0.56, "r²SCAN+rVV10": -0.38, "rev-vdW-DF2": -0.15}}, "charge_with_the_Fermi_level_at_mid_gap": {"HSE06": "0", "screened hybrid": "0", "r²SCAN+rVV10": "0", "rev-vdW-DF2": "+1 or 0"}, "charges_stable_within_the_gap": {"HSE06": [1, 0, -1], "screened hybrid": [1, 0, -1]}, "charge_transition_levels": [{"transition": "(+2/+1)", "from_the_vacuum_eV": {"HSE06": -7.34, "screened hybrid": -7.28, "r²SCAN+rVV10": -7.16, "rev-vdW-DF2": -7.02, "r²SCAN+rVV10 with spin–orbit coupling": -7.18}, "above_the_valence_band_eV": {"HSE06": -0.32, "screened hybrid": -0.02, "r²SCAN+rVV10": -0.48, "rev-vdW-DF2": -0.46, "r²SCAN+rVV10 with spin–orbit coupling": -0.58}, "below_the_conduction_band_eV": {"HSE06": 3.01, "screened hybrid": 3.18, "r²SCAN+rVV10": 2.55, "rev-vdW-DF2": 2.22, "r²SCAN+rVV10 with spin–orbit coupling": 2.6}, "notes_on_the_results": {"caution": ["In HSE06 the perfect sheet's own level for trapped holes is deeper than this one or within 0.2 eV of it, so in this step the defect holds them little better, if at all."]}}, {"transition": "(+1/0)", "from_the_vacuum_eV": {"HSE06": -5.94, "screened hybrid": -5.91, "r²SCAN+rVV10": -5.82, "rev-vdW-DF2": -5.73, "r²SCAN+rVV10 with spin–orbit coupling": -5.84}, "above_the_valence_band_eV": {"HSE06": 1.08, "screened hybrid": 1.36, "r²SCAN+rVV10": 0.86, "rev-vdW-DF2": 0.84, "r²SCAN+rVV10 with spin–orbit coupling": 0.75}, "below_the_conduction_band_eV": {"HSE06": 1.61, "screened hybrid": 1.8, "r²SCAN+rVV10": 1.2, "rev-vdW-DF2": 0.92, "r²SCAN+rVV10 with spin–orbit coupling": 1.26}}, {"transition": "(0/-1)", "from_the_vacuum_eV": {"HSE06": -4.87, "screened hybrid": -4.88, "r²SCAN+rVV10": -4.83, "rev-vdW-DF2": -4.81, "r²SCAN+rVV10 with spin–orbit coupling": -4.84}, "above_the_valence_band_eV": {"HSE06": 2.14, "screened hybrid": 2.39, "r²SCAN+rVV10": 1.85, "rev-vdW-DF2": 1.75, "r²SCAN+rVV10 with spin–orbit coupling": 1.76}, "below_the_conduction_band_eV": {"HSE06": 0.54, "screened hybrid": 0.78, "r²SCAN+rVV10": 0.22, "rev-vdW-DF2": 0.01, "r²SCAN+rVV10 with spin–orbit coupling": 0.25}}], "agreement_of_the_methods": "HSE06, r²SCAN+rVV10 and rev-vdW-DF2 agree on the sign of the formation energy from the elements, and span 0.16 eV, or 18% of the largest. HSE06, screened hybrid, r²SCAN+rVV10 and rev-vdW-DF2 agree on its charge at mid-gap, though a level lies close to there. From the vacuum, the 4 functionals' (+2/+1) levels span 0.32 eV, or 12% of HSE06's gap. From the vacuum, the 4 functionals' (+1/0) levels span 0.21 eV, or 8% of HSE06's gap. From the vacuum, the 4 functionals' (0/-1) levels span 0.07 eV, or 3% of HSE06's gap.", "states": [{"charge": 2, "method": "HSE06", "net_spin_μB": 0, "structure": "One W lies 0.43 Å sideways from a site of Pt, with 6 S at 2.30 (×2), 2.39 (×2) and 2.58 (×2) Å and 3 Pt at 3.05 and 3.26 (×2) Å.", "Bader_charges_e": ["W +1.92"], "one_electron_levels_in_the_gap_eV": {"HSE06": ["1.47: empty, 47% on W, 38% on S, 15% on Pt", "1.72: empty, 44% on S, 42% on W, 15% on Pt", "2.11: empty, 43% on S, 42% on W, 15% on Pt", "2.27: empty, 62% on S, 35% on Pt", "2.36: empty, 61% on S, 35% on Pt", "2.48: empty, 60% on S, 37% on Pt", "2.61: empty, 62% on S, 34% on Pt"], "r²SCAN+rVV10 with spin–orbit coupling": ["0.82 (×2): empty", "1.08 (×2): empty", "1.47 (×2): empty", "1.59 (×2): empty", "1.67 (×2): empty", "1.79 (×2): empty", "1.87 (×2): empty", "1.97 (×2): empty"]}, "charge_correction_eV": 3.16, "nearest_atoms": ["W 0.00 0.00 0.00", "S -1.89 1.29 -1.19", "S -0.17 2.28 1.19", "S -0.16 -1.71 -1.52", "S 1.57 -0.72 1.52", "S -1.92 -0.59 1.30", "S 1.47 1.37 -1.30", "Pt 1.52 -2.64 0.00", "Pt 3.24 0.36 0.02", "Pt -1.93 -2.63 -0.02", "Pt -1.94 3.36 0.00", "Pt 1.54 3.40 -0.03", "Pt -3.72 0.37 0.04"]}, {"charge": 1, "method": "HSE06", "net_spin_μB": 1, "structure": "One W lies 0.08 Å along the normal and 0.41 Å sideways from a site of Pt, with 6 S at 2.29, 2.38 (×2), 2.49 (×2) and 2.62 Å and 4 Pt at 3.12 (×2) and 3.56 (×2) Å.", "largest_moments_μB": ["W 0.79"], "Bader_charges_e": ["W +1.82"], "one_electron_levels_in_the_gap_eV": {"HSE06": ["0.07: up, filled, 87% on S, 11% on Pt", "0.43: up, filled, 45% on S, 40% on W, 15% on Pt", "2.16: up, empty, 46% on S, 33% on W, 21% on Pt", "2.25: up, empty, 45% on S, 33% on W, 21% on Pt", "2.47: up, empty, 58% on S, 34% on Pt, 8% on W", "2.50: up, empty, 60% on S, 33% on Pt, 7% on W", "0.05: down, filled, 87% on S, 12% on Pt", "2.26: down, empty, 43% on S, 32% on W, 25% on Pt", "2.33: down, empty, 53% on S, 31% on Pt, 16% on W", "2.40: down, empty, 56% on S, 31% on Pt, 13% on W", "2.55 (×2): down, empty, 55% on S, 33% on Pt, 12% on W"], "r²SCAN+rVV10 with spin–orbit coupling": ["0.50: filled", "1.45: empty", "1.50: empty", "1.58: empty", "1.65: empty", "1.69: empty", "1.76 (×2): empty", "1.86 (×2): empty", "1.98 (×2): empty"]}, "charge_correction_eV": 0.79, "nearest_atoms": ["W 0.00 0.00 0.10", "S -1.99 1.15 -1.16", "S 1.51 -0.87 1.59", "S -2.05 -0.84 1.23", "S -0.30 2.20 1.23", "S 1.42 1.25 -1.33", "S -0.38 -1.86 -1.33", "Pt 1.37 -2.80 0.05", "Pt 3.11 0.21 0.05", "Pt -2.07 3.22 0.02", "Pt -3.82 0.19 0.02", "Pt 1.42 3.27 -0.03", "Pt -2.12 -2.86 -0.03"]}, {"charge": 0, "method": "HSE06", "net_spin_μB": 2, "structure": "One W lies 0.23 Å sideways from a site of Pt, with 6 S at 2.38 (×2), 2.47 (×2) and 2.51 (×2) Å and 3 Pt at 3.20 and 3.47 (×2) Å.", "largest_moments_μB": ["W 1.49", "Pt 0.05", "Pt 0.05"], "Bader_charges_e": ["W +1.74"], "one_electron_levels_in_the_gap_eV": {"HSE06": ["0.03: up, filled, 84% on S, 14% on Pt", "0.86 (×2): up, filled, 46% on W, 41% on S, 13% on Pt", "2.39: up, empty, 43% on S, 34% on W, 23% on Pt", "2.63: up, empty, 61% on S, 38% on Pt", "0.02 (×2): down, filled, 82% on S, 16% on Pt", "2.62 (×2): down, empty, 57% on S, 36% on Pt, 7% on W", "2.66 (×2): down, empty, 55% on S, 36% on Pt, 8% on W"], "r²SCAN+rVV10 with spin–orbit coupling": ["0.02: filled", "0.08 (×2): filled", "0.84: filled", "0.96: filled", "1.71: empty", "1.88 (×3): empty", "1.96 (×2): empty"]}, "nearest_atoms": ["W 0.00 0.00 0.00", "S -1.95 -1.01 1.22", "S -1.95 1.01 -1.22", "S 1.56 1.14 -1.39", "S 1.56 -1.14 1.39", "S -0.18 2.11 1.27", "S -0.18 -2.11 -1.27", "Pt 3.20 0.00 0.00", "Pt 1.54 3.10 -0.03", "Pt 1.54 -3.11 0.04", "Pt -3.73 0.00 0.00", "Pt -1.97 3.05 0.01", "Pt -1.97 -3.06 -0.01"], "next_states_found": [{"higher_by_eV": {"HSE06": 0.08}, "net_spin_μB": 2, "structure": "One W lies on a site of Pt, with 6 S at 2.45 Å and 6 Pt at 3.52 Å."}]}, {"charge": -1, "method": "HSE06", "net_spin_μB": 3, "structure": "One W lies on a site of Pt, with 6 S at 2.47 Å and 6 Pt at 3.54 Å.", "largest_moments_μB": ["W 2.08", "Pt 0.06", "Pt 0.06", "Pt 0.06", "Pt 0.06", "Pt 0.06", "Pt 0.06"], "Bader_charges_e": ["W +1.58"], "one_electron_levels_in_the_gap_eV": {"HSE06": ["0.03: up, filled, 84% on S, 15% on Pt", "0.17 (×2): up, filled, 77% on S, 20% on Pt", "1.33 (×2): up, filled, 50% on W, 37% on S, 12% on Pt", "1.39: up, filled, 51% on W, 33% on S, 16% on Pt", "0.03: down, filled, 83% on S, 15% on Pt", "0.19 (×2): down, filled, 77% on S, 20% on Pt"], "r²SCAN+rVV10 with spin–orbit coupling": ["0.13 (×2): filled", "0.28 (×2): filled", "1.13: filled", "1.31 (×2): filled"]}, "charge_correction_eV": 0.82, "nearest_atoms": ["W 0.00 0.00 0.00", "S 1.83 1.06 -1.27", "S 0.00 -2.11 -1.27", "S -1.83 1.06 -1.27", "S 1.83 -1.06 1.27", "S -1.83 -1.06 1.27", "S 0.00 2.12 1.27", "Pt 3.54 0.00 0.00", "Pt -3.54 0.00 0.00", "Pt -1.77 3.07 0.00", "Pt 1.77 -3.07 0.00", "Pt 1.77 3.07 0.00", "Pt -1.77 -3.07 0.00"]}], "lowest_neutral_shapes_of_the_search": [{"method": "r²SCAN+rVV10, roughly, in the small cell", "above_the_lowest_eV": 0.0, "net_spin_μB": 2, "structure": "One W lies 0.26 Å sideways from a site of Pt, with 6 S at 2.37 (×2), 2.46 (×2), 2.51 and 2.53 Å and 3 Pt at 3.17 and 3.45 (×2) Å."}, {"method": "r²SCAN+rVV10, roughly, in the small cell", "above_the_lowest_eV": 0.09, "net_spin_μB": 2, "structure": "One W lies on a site of Pt, with 6 S at 2.45 (×5) and 2.46 Å and 6 Pt at 3.52 (×4) and 3.53 (×2) Å."}, {"method": "r²SCAN+rVV10, roughly, in the small cell", "above_the_lowest_eV": 0.18, "net_spin_μB": 0, "structure": "One W lies 0.08 Å along the normal and 0.44 Å sideways from a site of Pt, with 6 S at 2.30, 2.36 (×2), 2.49 (×2) and 2.66 Å and 2 Pt at 3.10 Å."}, {"method": "r²SCAN+rVV10, roughly, in the small cell", "above_the_lowest_eV": 0.31, "net_spin_μB": 0, "structure": "One W lies 0.11 Å along the normal and 0.44 Å sideways from a site of Pt, with 6 S at 2.26, 2.38 (×2), 2.49, 2.53 and 2.66 Å and 4 Pt at 3.05, 3.10 and 3.57 (×2) Å."}], "run_times": ["r²SCAN+rVV10 single point in our DFT code (36 atoms): 13 s on 4 vCPUs (AMD EPYC).", "r²SCAN+rVV10 rough relaxations of the search, up to eight in turn, in our DFT code, 22 runs (36 atoms): 32 to 914 s each on 4 vCPUs (AMD EPYC 9755).", "relaxations with a learned potential, and not DFT (36 atoms): 4 s on one shared H100.", "r²SCAN+rVV10 single point in our DFT code, 6 runs (75 atoms): 23 to 89 s each on 16 vCPUs (AMD EPYC, AMD EPYC 9755).", "r²SCAN+rVV10 relaxation in our DFT code, 12 runs (75 atoms): 67 to 200 s each on 16 vCPUs (AMD EPYC 9755, Intel Xeon 6975P-C).", "HSE06 single point in our DFT code (75 atoms): 12 s on one H200.", "HSE06 relaxation in our DFT code, 11 runs (75 atoms): 12 to 27 s each on one H100.", "HSE06 search for a lower electronic state in our DFT code, 5 runs (75 atoms): 23 to 42 s each on one H100.", "r²SCAN+rVV10 search for a lower electronic state in our DFT code, 5 runs (75 atoms): 185 to 551 s each on 16 vCPUs (AMD EPYC 9755, Intel Xeon 6975P-C).", "screened hybrid single point in our DFT code (75 atoms): 20 s on one H200.", "screened hybrid single point with a search for a lower electronic state in our DFT code, 4 runs (75 atoms): 29 to 63 s each on one H100.", "rev-vdW-DF2 single point in our DFT code (75 atoms): 12 s on 16 vCPUs (AMD EPYC).", "rev-vdW-DF2 relaxation with a search for a lower electronic state in our DFT code, 4 runs (75 atoms): 53 to 149 s each on 16 vCPUs (AMD EPYC 9755).", "r²SCAN+rVV10 spin–orbit single point in our DFT code (75 atoms): 12 s on one H200.", "r²SCAN+rVV10 spin–orbit single point with a search for a lower electronic state in our DFT code, 4 runs (75 atoms): 14 to 26 s each on one H100."]}